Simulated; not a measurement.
{"formula": "CrCo3Ni4", "space_group": "I4/mmm", "property": "magnetic ground state among collinear orders", "method": {"name": "r²SCAN", "program": "dft", "known_error": "On metals of V to Ni other than oxides and halides in our tests, it told rightly whether a magnet has a net moment or is an antiferromagnet in 82 of 96, made strong magnets' net moments 14% too large on average, and gave moments to 13 of 22 that have no magnetic order. Its competing phases and elements may have used any of our builds. Put on one zero, their energies agreed within 0.13 meV per atom in nine of ten, but about one magnetic run in fifty ended in another state."}, "notes": ["The moments are spins alone, and a site's is that within a sphere whose radius is about 0.4 of its atom's shortest bond.", "A label such as Co1 counts that element's sites, in the structure's order.", "Moments that are too large can reverse the polarisation's sign, as they do in iron.", "r²SCAN puts the magnetic metals Cr, Fe and Co too low in energy beside many of their compounds, so one that has been made can seem unstable, most of all where that element is among its competing phases.", "In our tests r²SCAN made most magnetic metals' net moments too large, a few by over half. A weak moment can be several times too large, and even a large one may not be real."], "caution": "Some of these results are doubtful; see the notes after them.", "values": {"magnetic_order": "ferromagnetic", "kind_of_order_is_decided_in_this_method": true, "net_moment_μB_per_formula_unit": 9.45, "magnetisation_T": 1.27, "site_moments_μB": {"Cr": 1.87, "Co1": 1.57, "Co2": 2.05, "Ni": 0.61}, "spin_polarisation_at_fermi_level_percent": -26, "list_of_orders": [{"order": "parallel spins", "energy_meV_per_magnetic_atom": 0}, {"order": "Co opposed to Cr (spins opposed in all of the Co1–Cr pairs at 2.45 Å and none of the Co1–Co2 pairs at 3.59 Å) (2.5 μB on Cr)", "energy_meV_per_magnetic_atom": 11.6}, {"order": "spins opposed in all of the Co1–Cr pairs at 2.45 Å and all of the Co1–Co2 pairs at 3.59 Å", "energy_meV_per_magnetic_atom": 31}]}, "structure": {"cell": {"a": 3.463, "c": 14.409}, "sites": [["Cr", "2a", 0, 0, 0], ["Co", "2b", 0, 0, 0.5], ["Co", "4e", 0, 0, 0.2505], ["Ni", "8g", 0, 0.5, 0.1262]], "relaxed_in": "r²SCAN", "starting_structure": "a calculated one from the Alexandria database"}, "ground_state": {"method": "r²SCAN", "program": "dft", "energy_above_hull_meV_per_atom": 73}, "notes_on_the_results": {"notes": ["By their coarse meshes of k-points, the list's energies can be several meV off.", "The polarisation is averaged over about 0.1 eV, and is negative since it favours the minority spin.", "This is the lowest state found from 22 collinear starts. The list's distances and energies, per Cr or Co or Ni atom, are from rougher runs with fewer k-points, on the structure relaxed from parallel spins. With the two compared states relaxed and with the full k-points, the best other state lies 11.1 meV per Cr or Co or Ni atom higher. The list leaves out further states, from +50 up."]}}